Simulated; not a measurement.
{"formula": "Mg2Pt3Ga5", "space_group": "Cmc2_1", "property": "Bader charges", "method": {"name": "r²SCAN, with Bader's analysis of the density", "program": "our DFT code", "known_error": "In our tests on over 100 crystals, our DFT code's and VASP's mean charges of an element differed by 0.01 e in the median, and by about 0.3 e at most, in perchlorates, where our DFT code's match a calculation with all the electrons."}, "notes": ["Sites are numbered by element in the order of the structure's list, and are given only where an element's atoms differ by 0.05 e or more.", "A Bader charge is not an oxidation state: in a salt it's usually smaller, and in an alloy it also counts how the atoms share the space.", "Our own script averages the atoms' charges, and gives any maximum of the density on a bond between two like atoms of a non-metal or metalloid to those atoms.", "Electrons between the atoms, as in an electride, count as an atom's unless the density has a maximum there.", "The values leave out spin–orbit coupling."], "values": {"mean_charges_e": {"Mg": 1.63, "Pt": -1.74, "Ga": 0.39}, "charges_of_unlike_sites_e": {"Pt1": -1.81, "Pt2": -1.66, "Pt3": -1.75, "Ga1": 0.34, "Ga2": 0.22, "Ga3": 0.52, "Ga4": 0.53, "Ga5": 0.35}, "mean_basin_volumes_Å3": {"Mg": 6.1, "Pt": 26.6, "Ga": 15.4}}, "structure": {"cell": {"a": 4.036, "b": 23.76, "c": 7.06}, "sites": [["Mg", "4a", 0, 0.0235, 0], ["Mg", "4a", 0, 0.3188, 0.1255], ["Pt", "4a", 0, 0.113, 0.7739], ["Pt", "4a", 0, 0.268, 0.6392], ["Pt", "4a", 0, 0.4554, 0.7822], ["Ga", "4a", 0, 0.0995, 0.3977], ["Ga", "4a", 0, 0.2052, 0.337], ["Ga", "4a", 0, 0.207, 0.9356], ["Ga", "4a", 0, 0.3771, 0.529], ["Ga", "4a", 0, 0.4449, 0.1541]], "relaxed_in": "r²SCAN", "starting_structure": "a calculated one from the Alexandria database"}, "ground_state": {"method": "r²SCAN", "program": "our DFT code", "energy_above_hull_meV_per_atom": 71, "magnetic_order": "none"}, "run_times": {"this_property": ["Our DFT code, r²SCAN single point with Bader charges (20 atoms, 288 k-points): 23 s on 16 vCPUs (AMD EPYC)."]}}